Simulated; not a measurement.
{"formula": "CdSiAs2", "space_group": "I-42d", "property": "point defect", "of": {"defect": "Cd on As's site"}, "method": {"name": "r²SCAN supercell at one k-point, searched from several starting structures in PBEsol, corrected for its size, and set against HSE06's band edges", "program": "VASP 6.6.1, with our DFT code for the band edges and the permittivity, and pydefect 0.10.1 for the correction", "known_error": "This sort of defect wasn't checked systematically, but donors' levels deeper than 0.1 eV were 0.4 eV from measured ones on average, and anion vacancies' 0.6 eV; formation energies were 0.5 eV off for Schottky and Frenkel pairs, nearly all in halides, and a like calculation of neutral oxygen vacancies was 0.8 eV off."}, "notes": ["Charges from +3 to −3 were calculated, in a supercell of 48 atoms whose images lie 10.8 Å apart. There, at one mean-value k-point, away from Γ, VASP relaxed 19 defect structures with PBEsol, and then, with r²SCAN, the best at each charge that the defect held. A relaxation stops, often at its first step in the second functional, once it is predicted to gain under 4 meV more in the first or 8 meV in the second, and that gain is counted. One that runs out of steps may have up to 50 meV left. The size correction (after Kumagai and Oba) uses a static permittivity of 13.5 to 14.1 by axis."], "caution": "Some of these results are doubtful; see the notes after them.", "structure": {"cell": {"a": 5.918, "c": 10.937}, "sites": [["Cd", "4a", 0, 0, 0], ["Si", "4b", 0, 0, 0.5], ["As", "8d", 0.2905, 0.25, 0.125]], "relaxed_in": "r²SCAN", "starting_structure": "a calculated one from the Materials Project"}, "values": {"host_band_gap_eV": 1.43, "stable_charges": [1, 0, -1], "transition_levels": [{"charges": "+1/0", "above_valence_band_eV": 0.91, "below_conduction_band_eV": 0.52}, {"charges": "0/-1", "above_valence_band_eV": 1.08, "below_conduction_band_eV": 0.35}], "formation_energy_with_fermi_level_at_valence_band_top_eV": {"+2": 1.29, "+1": 1.05, "0": 1.96, "-1": 3.04, "-2": 4.84}, "formation_energy_with_fermi_level_in_mid_gap_eV": 1.77, "growth_for_these_energies": {"favours_the_defect": "most", "chemical_potentials_from_elements_at_0_K_eV": {"Cd": -0.04, "As": -0.39}, "in_equilibrium_with": ["elemental Si", "solid Cd₃As₂ from the Materials Project"]}, "opposite_growth": {"chemical_potentials_from_elements_at_0_K_eV": {"Cd": -0.48, "As": 0.0}, "in_equilibrium_with": ["elemental As", "solid SiAs₂ from the Materials Project"], "adds_to_formation_energy_eV": 0.81}, "unpaired_electrons": {"+1": 0, "0": 1, "-1": 0}, "capture_of_a_carrier": {"charge_before": 0, "captures": "hole", "zero_phonon_line_eV": 0.91, "relaxation_energy_eV": 0.21, "mean_phonon_energy_meV": 24, "huang_rhys_factor": 9.0, "classical_barrier_to_nonradiative_capture_eV": 0.58, "emission_peak_if_radiative_eV": 0.7, "emission_width_at_300_K_eV": 0.25}}, "ground_state": {"method": "r²SCAN", "program": "our DFT code", "energy_above_hull_meV_per_atom": 0, "magnetic_order": "none"}, "notes_on_the_results": {"notes": ["Aligned by the mean electrostatic potential, HSE06's valence-band top lies 0.20 eV below r²SCAN's, and its conduction-band bottom 0.15 eV above r²SCAN's, whose gap is 1.08 eV with the supercell's settings. Unless it is said below, a deep level stays put while those edges move, so its depth changes by that edge's shift.", "At a charge of −1, it has 2 Si at 2.45 Å and 2 Cd at 2.72 to 2.76 Å, where As had 2 Si at 2.37 Å and 2 Cd at 2.65 Å, and lies 0.3 Å off the site. At a charge of 0, with one unpaired electron and 47% of the atoms' spin on two Cd, one As and one Si, it has 2 Si at 2.48 Å and 2 Cd at 2.79 to 2.95 Å, where As had 2 Si at 2.37 Å and 2 Cd at 2.65 Å. At a charge of +1, it has 2 Si at 2.50 Å and 2 Cd at 3.04 to 3.15 Å, where As had 2 Si at 2.37 Å and 2 Cd at 2.65 Å.", "At a charge of 0 the defect can capture a hole from the valence-band top, which frees 0.91 eV. The atoms then move, by 4.0 amu^½ Å in mass-weighted distance, and give 0.21 eV to phonons, so the emission peaks at 0.70 eV. Of that relaxation, 0.03 eV is the correction for the cell's size, mostly for the ions' polarisation beyond it. The motion and its forces are only those within the cell. By the forces that set off that motion, the phonons' mean energy is 24 meV, and so the Huang–Rhys factor is 9.0. That makes the band 0.17 eV wide at half its height in the cold, and 0.25 eV at 300 K. The two states' parabolas cross 0.58 eV up, which is the classical barrier to capture without light. Any error in HSE06's gap passes into these energies. Stiff modes rule the phonons' mean energy, so the Huang–Rhys factor is a lower bound. In our tests in GaN, this method's emission peaks were 0.15 to 0.9 eV too low.", "These numbers aren't settled, and are only for information. With the Fermi level at the valence-band top, the formation energy came out at 1.80 eV at a charge of +3.", "With the Fermi level at the valence-band top, the formation energy is 7.26 eV at a charge of −3. By these runs that charge is never stable, and in a larger cell the defect may not keep it.", "At a charge of +2, where it isn't stable, the last carriers may be the band's own, which only so small a cell holds near the defect. The charge 0 is stable by only 0.08 eV, which is within this method's error, so it may not be stable at all. Only the nearest neighbours are listed, so longer bonds may be left out.", "The remaining notes are on the crystal's structure and ground state.", "At its size, the gap in r²SCAN is typically 20 to 40% too narrow, by our tests, and can be under half the real one."]}, "run_times": {"this_property": ["Our DFT code, r²SCAN single point (8 atoms, 75 k-points): 4 s on 4 vCPUs (AMD EPYC).", "Our DFT code, HSE06 single point with band energies (8 atoms, 75 k-points, bands at 4 k-points): 55 s on 16 vCPUs (Intel Xeon).", "Our DFT code, r²SCAN single point with band energies (8 atoms, 5×5×5 k-mesh, bands at 4 k-points): 9 s on 4 vCPUs (AMD EPYC).", "Our DFT code, r²SCAN DFPT Γ-point phonons, permittivity and Born charges with their ground state (8 atoms, 147 k-points, 147-point k-mesh for the density and further k-points of its own for the field's response): 3.1 min on 4 vCPUs (Intel Xeon 6975P-C).", "pydefect, finite-size charge corrections, 24 runs: 2 to 3 s each on 4 vCPUs, summing to 52 s.", "Its runs, timed or not, include those on the perfect crystal, and any on an element, but not those behind its hull of competing phases."]}}